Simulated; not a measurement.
{"step": "SiH2I2* → SiH2I* + I*", "covered_by": "(EtCp)*, 3 in the cell, or 1.9 a nm²", "abbreviations": {"EtCp": "ethylcyclopentadienyl, C7H9"}, "face": "NiSi(111)", "about": "Part of a network of reactions for the thermal atomic layer deposition of NiSi on itself. The slab was cut from the crystal at rev-vdW-DF2's lattice (a = 5.156, b = 3.364, c = 5.600 Å), and is 8.2 Å thick, with its lowest 57% of atoms held and Ni and Si outermost. In rev-vdW-DF2 it had the lowest surface energy, by only 1 to 3%, of 39 endings of 9 low-index faces that aren't polar, each in its smallest cell, at chemical potentials midway between those of the film's equilibria with its two neighbouring solids. In rev-vdW-DF2's tests of this slab with Cl, CO and an adatom, a finer k-mesh than the energies' moved an energy of adsorption by up to 0.01 eV (0.8%), a wider cell (where the site was the same) by 0.009 eV (0.7%), and more held layers by 0.03 eV (2.3%), where the percentages are of those energies' mean size.", "method": "Plane-wave PAW DFT in our DFT code. rev-vdW-DF2 made the structures and vibrations, from starts that learned potentials proposed, and r²SCAN+rVV10, optB88-vdW and RPBE are single points on those structures. optB88-vdW is close kin to rev-vdW-DF2, so their agreement shows little. RPBE has no dispersion, so it binds large fragments too weakly, to the slab and to each other. A star marks what is adsorbed. Energies are electronic, with no zero-point energy unless they say so. PET-MAD ran with D3 dispersion. The slab is Ni56Si64, with its lowest 68 atoms held, in a cell of 1.54 nm² by 27.5 Å, with a dipole correction. Its k-mesh is 2×2 shifted for structures and 3×3 shifted for energies, which are extrapolated from a Gaussian smearing of 0.2 eV. Each energy had a search for lower electronic states. rev-vdW-DF2's also tested for a magnet, and the other methods have spin only where it found one. In a bond or a structure the slab's atoms are marked (s) and the layer's (l), and z is from the slab's highest atom under the layer alone. Atoms count as bonded within 1.22 times the sum of their covalent radii plus 0.1 Å, and hollows of different stacking aren't told apart. Wavenumbers are with the slab held still, so by the reduced mass the stretch of a bond to one of its atoms is too low, by up to about half where that atom is much the lighter. The layer is held still too, so the stretch of a heavy atom's bond to one of its light atoms can be several times too low. The layer's copies are spectators, and whatever the equation names is added to them. Every structure has that same count, which stay whole on the slab but are arranged anew, and its energy is taken against the layer alone, as its own search arranged it, which needn't be the lowest way. What is added can squeeze the spectators into the rest of a small cell, which can cost more than on a wide face at this coverage. Only a metal atom that is added, bare or in a complex, may bond to spectators, and not if one of its ligands is their like. Any other bond to one counts as another species, and so as another step. Whether such a layer would form, or last at a process's temperature, isn't tested here. Each reactant and product is at its lowest found, in a cell of its own with the whole layer. But SiH2I2* was sought by landing the free molecule, so a lower form may lie behind a barrier. A path may pass through such a form, and the values still count from the given one.", "the_layer_alone_in_rev-vdW-DF2": {"copies_by_their_bonds": {"C to 1 Si (×3)": 3}}, "search": "The learned potential PET-MAD began 18 scans and 40 guesses with the bonds half made, tried tops in 64 further arrangements of the spectators, and refined the lowest. DFT tried 2 of its lowest paths, and a lower one may exist. Moves between sites, of the spectators too, are taken to be faster than the step.", "known_errors": ["Against 15 barriers of small molecules on Ru, Rh, Ir and NiAl, derived from measurements (three are those of functionals that match molecular beams, one of them RPBE), the mean absolute error was 0.41 eV (46% of the mean size) in rev-vdW-DF2, 0.50 (55%) in r²SCAN+rVV10, 0.35 (39%) in optB88-vdW and 0.16 (18%) in RPBE. On average rev-vdW-DF2 put the 7 from the gas 0.56 eV (77%) too low, the 5 splittings on the surface 0.29 eV (31%) too low and the 3 recombinations 0.28 eV (22%) too high. In rev-vdW-DF2, 29 differences between them of over 0.2 eV (0.87 on average) were 58% off, and 86% had the right sign. So rev-vdW-DF2 missed our pass mark (0.2 eV and 25%, with differences under 50% off and 85% right in sign). RPBE met it. Trends between faces are barely tested. No measured case had a halogen, a precursor or a large ligand, or was on Mo or a silicide.", "That check is of clean faces. Among spectators only two values were checked, water's binding among O on Ru and CO's barrier to burning among O on Rh (with 0.44 of a layer, against the measured 0.5), and the mean absolute error was 0.18 eV (20% of the mean size) in rev-vdW-DF2, 0.33 (37%) in r²SCAN+rVV10, 0.18 (21%) in optB88-vdW and 0.27 (30%) in RPBE. These are too few for a pass.", "A lower arrangement may exist. A fragment that is no step's reactant has seldom had such a start.", "Of 161 random states and tops on covered faces, a search twice as long from another seed found one lower by over 0.1 eV for 29 (18%), by 1.12 eV at most, and only a higher one for 25. It found one for 1 of the 2 that had none.", "In 14 random cases with no spin in the narrower cells, VASP's r²SCAN+rVV10 gave the saddles' heights over their two ends within 0.008 eV of this program's on average (1.0% of their mean size), and 0.04 eV at worst."], "outcome": "The top is a saddle that was converged on DFT's forces, with a negative curvature along its mode. DFT relaxations from its two sides gave the structures before and after it. Those could stop at 0.05 eV/Å, so either may be a shelf and no true minimum.", "top_above_the_reactants_eV": {"covered": {"rev-vdW-DF2": 0.04, "r²SCAN+rVV10": 0.06, "optB88-vdW": 0.0, "RPBE": 0.0, "range": "0.06 eV, of values near zero (0.06 eV without RPBE)"}}, "top_above_the_free_molecule_eV": {"covered": {"rev-vdW-DF2": -0.95, "r²SCAN+rVV10": -1.08, "optB88-vdW": -0.93, "RPBE": 0.39, "range": "1.47 eV, 176% of their mean size (0.15 eV without RPBE)", "signs": "differ, but only by RPBE's"}}, "top_above_the_products_eV": {"covered": {"rev-vdW-DF2": 1.33, "r²SCAN+rVV10": 1.4, "optB88-vdW": 1.53, "RPBE": 1.66, "range": "0.33 eV, 22% of their mean size (0.20 eV without RPBE)"}}, "reaction_energy_eV": {"covered": {"rev-vdW-DF2": -1.29, "r²SCAN+rVV10": -1.34, "optB88-vdW": -1.53, "RPBE": -1.66, "range": "0.37 eV, 25% of their mean size (0.24 eV without RPBE)", "signs": "agree"}}, "entrance": "PET-MAD pressed the molecule through the layer onto the slab and lifted it off in several ways, and DFT relaxed only the highest point of the lowest one or two, with the height of its centre held and springs that keep its bonds from stretching far, which can raise it. A point whose layer then moved by over 0.8 Å is passed over, so the easiest way in may be lower. It lay 6.0 Å from the slab, and at -0.20 eV against the free molecule in rev-vdW-DF2. So no clear barrier over the gas was seen, but the potential may hide one further in. The layer moved by up to 0.4 Å in that relaxation, so a point further in may lie higher.", "rates": {"about": "By transition-state theory, at kT/h over the highest in free energy of the top and the two sides, with no tunnelling, diffusion or count of equivalent paths. Where two fragments meet, a constant is per site, and is to be multiplied by both coverages. The adsorbate's atoms vibrate harmonically on a rigid slab, with imaginary modes and those under 50 cm⁻¹ raised to that, which understates the entropy of what is loosely bound. They leave out the layer's own vibrations and the entropy of its arrangements.", "°C": [200, 300, 400], "forward": {"rev-vdW-DF2_zero_point_change_to_the_top_eV": 0.01, "rev-vdW-DF2_prefactor_over_the_top_at_300_°C_per_s": "1.8e+12", "log10_rate_constant_per_s": {"rev-vdW-DF2": [11.7, 11.8, 11.9], "r²SCAN+rVV10": [11.5, 11.6, 11.7], "optB88-vdW": [12.2, 12.2, 12.2], "RPBE": [12.2, 12.2, 12.2], "range": [0.7, 0.6, 0.5], "range_without_RPBE": [0.7, 0.6, 0.5]}}, "backward": {"rev-vdW-DF2_zero_point_change_to_the_top_eV": -0.04, "rev-vdW-DF2_prefactor_over_the_top_at_300_°C_per_s": "1.5e+12", "log10_rate_constant_per_s": {"rev-vdW-DF2": [-1.6, 0.8, 2.5], "r²SCAN+rVV10": [-2.4, 0.2, 2.0], "optB88-vdW": [-3.7, -0.9, 1.0], "RPBE": [-5.1, -2.1, 0.0], "range": [3.5, 2.9, 2.5], "range_without_RPBE": [2.1, 1.7, 1.5]}}, "from_the_gas": {"about": "Of an ideal gas that is trapped at every collision, and then either leaves or takes this step, on 15 sites a nm². It assumes a free way to where the path begins, which may be a ready hole in the layer, so the real chance may be orders of magnitude lower.", "collisions_per_site_and_s_at_10_Pa": [4800.0, 4400.0, 4000.0], "log10_chance_per_collision_if_the_way_in_is_free": {"rev-vdW-DF2": [0.0, 0.0, 0.0], "r²SCAN+rVV10": [0.0, 0.0, 0.0], "optB88-vdW": [0.0, 0.0, 0.0], "RPBE": [-9.2, -8.3, -7.7], "range": [9.2, 8.3, 7.7], "range_without_RPBE": [0.0, 0.0, 0.0]}}}, "in_rev-vdW-DF2": {"apart": {"SiH2I2*": "Si to 1 Ni and 1 Si; H to 1 Ni", "I*": "I to 1 Si", "SiH2I*": "Si to 1 Si"}, "along_the_path": {"before": {"eV_against_the_top_on_the_structures_mesh": -0.05, "parting_Si2–I5_Å": 2.6, "bonded": "Si to 1 Ni and 1 Si; H to 1 Ni"}, "top": {"eV_against_the_top_on_the_structures_mesh": 0.0, "parting_Si2–I5_Å": 2.85, "bonded": "Si to 1 Ni and 1 Si; H to 1 Ni"}, "after": {"eV_against_the_top_on_the_structures_mesh": -0.53, "parting_Si2–I5_Å": 3.58, "bonded": "Si to 1 Ni and 1 Si; H to 1 Ni; I to 1 Si"}}, "at_the_top": {"bonds_to_the_slab_Å": {"Si2–Si(s)": [2.31], "Si2–Ni(s)": [2.46], "H3–Ni(s)": [1.6]}, "own_bonds_Å": {"I1–Si2": 2.5, "Si2–H3": 1.68, "Si2–H4": 1.52, "Si2–I5": 2.85}, "bader_charge_e": -0.34, "bader_charges_e": {"I1": -0.5, "Si2": 1.64, "H3": -0.44, "H4": -0.59, "I5": -0.45}, "work_function_eV": {"the_layer_alone": 3.83, "with_it": 4.29}, "wavenumbers_cm-1": "16i 18 38 42 57 75 183 236 341 506 549 720 1090 1503 1928", "to_the_nearest_spectators_Å": ["H4–H(l) 2.13", "I5–H(l) 2.67", "I1–H(l) 3.34"], "structure_Å": "I1 0.00 0.00 3.83; Si2 -1.51 0.38 1.87; H3 -1.68 -1.24 1.47; H4 -2.16 1.75 1.88; I5 -4.05 -0.18 3.03; Ni(s) -1.75 -1.05 -0.11; Si(s) -0.26 0.82 -0.02; H(l) -2.48 3.33 3.27; H(l) -6.43 -1.19 2.36; H(l) 2.69 1.53 2.58"}}, "notes": ["On the clean face's lowest proposed path DFT found no saddle, as it only falls towards the products, so there is no top to compare.", "Some of the clean face's values are from a cell of another width.", "In RPBE the reactant lies above the free molecule at this structure, so barriers and rates from that state mean little there."], "run_times": ["a search for a fragment's layers with the learned potential PET-MAD (200 atoms): 2,948 s on 16 vCPUs (AMD EPYC).", "anneals by molecular dynamics, and relaxations with a learned potential, and not DFT (168 atoms): 89 s on one shared H100.", "relaxations with a learned potential, and not DFT (168 atoms): 2 s on one shared H100.", "rev-vdW-DF2 relaxation of a slab in our DFT code, 4 runs (168 atoms): 301 to 651 s each on 16 vCPUs (AMD EPYC).", "rev-vdW-DF2 single point on a slab in our DFT code, with a search for lower electronic states, 3 runs (168 to 173 atoms): 46 to 877 s each on 16 vCPUs (AMD EPYC).", "a search for a fragment's poses with the learned potential PET-MAD (125 atoms): 638 s on 16 vCPUs (Intel Xeon).", "a search for a step's saddles with the learned potential PET-MAD, 2 runs (125 to 173 atoms): 2,017 to 3,203 s each on 16 vCPUs (AMD EPYC).", "a search for a fragment's poses among spectators with the learned potential PET-MAD (173 atoms): 2,284 s on 16 vCPUs (AMD EPYC).", "rev-vdW-DF2 search for a saddle and its ends in our DFT code, with the learned potential PET-MAD choosing the steps (173 atoms): 1,642 s on 16 vCPUs (AMD EPYC).", "r²SCAN+rVV10 single point on a slab in our DFT code, with a search for lower electronic states, 2 runs (168 to 173 atoms): 290 to 475 s each on 16 vCPUs (AMD EPYC).", "optB88-vdW single point on a slab in our DFT code, with a search for lower electronic states, 2 runs (168 to 173 atoms): 131 to 134 s each on 16 vCPUs (AMD EPYC).", "RPBE single point on a slab in our DFT code, with a search for lower electronic states, 2 runs (168 to 173 atoms): 120 to 232 s each on 16 vCPUs (AMD EPYC, Intel Xeon).", "rev-vdW-DF2 force constants of an adsorbate by finite differences in our DFT code (173 atoms): 795 s on 16 vCPUs (AMD EPYC)."]}